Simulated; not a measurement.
{"formula": "CaHf7O15", "space_group": "P-1", "property": "effective masses", "method": {"name": "r²SCAN without spin–orbit coupling or phonons, as the bare bands' conductivity masses, averaged over each edge's carriers at 300 K", "program": "The DFT code and BoltzTraP2 26.3.1"}, "notes": ["A carrier's mass is the harmonic mean over directions.", "The distance to the next band is the least at one k-point, among the states within 0.1 eV of the edge.", "The remaining notes are on the crystal's structure and ground state.", "The gap in r²SCAN is typically 20 to 30% too narrow, by our tests."], "caution": "Some of these results are doubtful; see the notes after them.", "structure": {"cell": {"a": 7.09, "b": 7.469, "c": 10.26, "alpha": 92.96, "beta": 90.2, "gamma": 90.66}, "sites": [["Ca", "2i", 0.005, 0.2736, 0.2438], ["Hf", "2i", 0.0063, 0.234, 0.7395], ["Hf", "2i", 0.242, 0.0217, 0.99], ["Hf", "2i", 0.2412, 0.0274, 0.4768], ["Hf", "2i", 0.2528, 0.4813, 0.512], ["Hf", "2i", 0.2544, 0.4807, 0.9893], ["Hf", "2i", 0.4844, 0.2359, 0.7352], ["Hf", "2i", 0.4976, 0.7743, 0.7615], ["O", "2i", 0.027, 0.9718, 0.1184], ["O", "2i", 0.0341, 0.555, 0.1181], ["O", "2i", 0.0354, 0.9691, 0.6149], ["O", "2i", 0.0434, 0.5587, 0.3884], ["O", "2i", 0.24, 0.2495, 0.6201], ["O", "2i", 0.2478, 0.2385, 0.8635], ["O", "2i", 0.253, 0.8481, 0.3169], ["O", "2i", 0.2729, 0.2596, 0.1066], ["O", "2i", 0.2727, 0.7503, 0.9205], ["O", "2i", 0.2794, 0.2542, 0.3706], ["O", "2i", 0.2802, 0.6515, 0.6679], ["O", "2i", 0.4476, 0.9718, 0.6222], ["O", "2i", 0.4567, 0.5958, 0.4069], ["O", "2i", 0.4725, 0.5493, 0.1257], ["O", "2i", 0.4797, 0.9806, 0.126]], "relaxed_in": "r²SCAN", "starting_structure": "a calculated one from the Open Quantum Materials Database"}, "values": {"electron_mass_mₑ": 6.0, "electron_masses_by_direction_mₑ": {"at 8° from [01−1]": 3.2, "at 9° from the normal to the bc plane": 10, "at 14° from [011]": 12}, "electron_density_of_states_mass_mₑ": 7.3, "effective_density_of_conduction_states_at_300_K_per_cm3": 5e+20, "conduction_bottom_at": "Γ", "distance_to_the_next_conduction_band_eV": 0.01, "hole_mass_mₑ": 2.8, "hole_masses_by_direction_mₑ": {"at 13° from [1−11]": 1.4, "at 27° from a": 4.8, "at 26° from the normal to the ac plane": 7.7}, "hole_density_of_states_mass_mₑ": 4.5, "effective_density_of_valence_states_at_300_K_per_cm3": 2.4e+20, "valence_top_at": "Γ", "distance_to_the_next_valence_band_eV": 0.0}, "ground_state": {"method": "r²SCAN", "program": "dft", "energy_above_hull_meV_per_atom": 64, "magnetic_order": "none"}, "notes_on_the_results": {"on_the_method": {"known_error": "We have no test on bands as narrow as its electrons', whose masses depend strongly on the functional, and whose real carriers often hop as small polarons, while in our tests the holes' masses of nine semiconductors were 13% off HSE06's."}}, "run_times": {"this_property": ["r²SCAN single point with band energies, 6 runs (46 atoms, 18 k-points): from 28 s (bands at 50 k-points) to 2.8 min (bands at 320 k-points) on 16 vCPUs (AMD EPYC), summing to 11 min.", "BoltzTraP2, band interpolation and Boltzmann transport (46 atoms, 12 bands, 623 irreducible k-points): 28 s on 4 vCPUs (AMD EPYC).", "Together these used 3.0 vCPU-hours."]}}